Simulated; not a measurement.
{"formula": "BaSnO3", "space_group": "Pm-3m", "property": "Seebeck coefficient against doping and temperature", "of": {"carriers": "holes"}, "method": {"name": "Boltzmann equation at a constant relaxation time, on HSE06's bands with spin–orbit coupling, as our own script fitted them to its levels and r²SCAN's", "program": "The DFT code and BoltzTraP2 26.3.1", "known_error": "In our only tests with gaps over 1 eV in r²SCAN, on three oxides and TiCoSb, whose gaps reach 2.2 eV, it fell short of all 14 measured coefficients, typically by a third."}, "notes": ["BoltzTraP2 interpolated the bands from 131 k-points that symmetry leaves distinct, and misses further points near the edges by about 1 meV.", "Each mass is that of one parabolic band with as many holes and the same conductivity or Seebeck coefficient.", "While one sign of carrier conducts, the coefficient depends on how the relaxation time changes with energy, and not on its length. The second set of values has scattering in proportion to the density of states, which in doped crystals missed measurements by more, nearly always falling short, and sometimes had the wrong sign.", "Doping only moves the Fermi level in the static crystal's bands, which is crude at 10²¹ per cm³. Phonon drag and polarons are left out, and whether the crystal can be so doped or so heated isn't calculated.", "The remaining notes are on the crystal's structure and ground state.", "The gap of an oxide of Zn, Cd, In or tetravalent Sn in r²SCAN is often half the real one."], "caution": "Some of these results are doubtful; see the notes after them.", "values": {"net_doping_per_cm3": [1e+18, 1e+19, 1e+20, 1e+21], "seebeck_coefficient_microvolt_per_K": {"300 K": [729, 531, 335, 151], "600 K": [812, 614, 416, 223], "900 K": [862, 664, 466, 271]}, "seebeck_coefficient_with_scattering_by_density_of_states_microvolt_per_K": {"300 K": [656, 458, 268, 117], "600 K": [764, 566, 369, 182], "900 K": [816, 617, 420, 226]}, "conductivity_over_relaxation_time_1e18_per_ohm_m_s": {"300 K": [0.015, 0.15, 1.5, 14], "600 K": [0.013, 0.13, 1.3, 13], "900 K": [0.012, 0.12, 1.2, 12]}, "fermi_level_below_the_valence_band_top_eV": {"300 K": [-0.15, -0.09, -0.03, 0.05], "600 K": [-0.36, -0.24, -0.12, 0.01], "900 K": [-0.59, -0.41, -0.23, -0.04]}, "conductivity_mass_in_electron_masses": {"300 K": [1.9, 1.9, 1.9, 2.0], "600 K": [2.1, 2.1, 2.1, 2.2], "900 K": [2.3, 2.3, 2.3, 2.3]}, "seebeck_mass_in_electron_masses": {"300 K": [6.2, 6.2, 6.2, 6.1], "600 K": [5.9, 5.9, 5.9, 5.8], "900 K": [5.8, 5.8, 5.8, 5.8]}, "highest_power_factor_over_relaxation_time_1e10_W_per_m_K2_s": {"300 K": 32, "600 K": 64, "900 K": 88}, "doping_at_that_power_factor_per_cm3": {"300 K": 9e+20, "600 K": 1e+21, "900 K": 1e+21}, "seebeck_coefficient_at_that_power_factor_microvolt_per_K": {"300 K": 156, "600 K": 223, "900 K": 271}, "gap_of_these_bands_eV": 2.51}, "structure": {"cell": {"a": 4.131}, "sites": [["Ba", "1a", 0, 0, 0], ["Sn", "1b", 0.5, 0.5, 0.5], ["O", "3c", 0, 0.5, 0.5]], "relaxed_in": "r²SCAN", "starting_structure": "a calculated one from the Open Quantum Materials Database"}, "ground_state": {"method": "r²SCAN", "program": "dft", "energy_above_hull_meV_per_atom": 0, "magnetic_order": "none"}, "notes_on_the_results": {"notes": ["The bands are r²SCAN's, corrected by a fit to HSE06's own levels at 58 k-points. Near the edges the fit misses a point that is left out of it by about 4 meV, on average.", "The bands have a gap of 2.51 eV, against a gap of 1.57 eV in r²SCAN with spin–orbit coupling.", "Within 0.3 eV of their top, the valence bands have maxima at R (one valley, shared by 2 bands) and at R (one valley, 0.02 eV lower). Valleys with a barrier of under 15 meV between them count as one.", "The highest power factor is sought among the dopings of 10¹⁷ to 10²¹ per cm³ that give the coefficient the carriers' own sign, and leave the Fermi level within 0.5 eV of the gap. At 600 and 900 K it is still rising at one of those limits.", "The remaining notes are on the crystal's structure and ground state.", "The crystal's relaxation began in space group Pnma with 20 atoms in the primitive cell, and ended within 0.03 Å of the higher symmetry of space group Pm-3m."]}, "run_times": {"this_property": ["r²SCAN+SOC single point with band energies, 4 runs (5 atoms, 128 k-points): from 6 s (bands at 8 k-points) to 11 s (bands at 35 k-points) on 4 vCPUs (AMD EPYC), summing to 36 s.", "r²SCAN+SOC single point with band energies (5 atoms, 128 k-points, bands at 113 k-points): 8 s on 16 vCPUs (AMD EPYC).", "Gaussian-process model of a hybrid's correction to the bands, 3 runs: 1 to 2 s each on 4 vCPUs (AMD EPYC), summing to 4 s.", "HSE06+SOC single point with band energies, 2 runs (5 atoms, 5×5×5 k-mesh, light settings): 26 s (bands at 28 k-points) and 26 s (bands at 20 k-points) on 16 vCPUs (AMD EPYC).", "BoltzTraP2, band interpolation and Boltzmann transport (5 atoms, 7 bands, 131 irreducible k-points): 6 s on 4 vCPUs (AMD EPYC).", "BoltzTraP2, band interpolation and search for valleys (5 atoms, 7 bands, 131 irreducible k-points): 3 s on 4 vCPUs (AMD EPYC).", "Together these used 19 vCPU-minutes."]}}